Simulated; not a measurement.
{"formula": "Y3Ni8Pd", "space_group": "R3m", "property": "relaxed structure and formation energy", "method": {"name": "r²SCAN", "program": "dft", "known_error": "On magnetic metals in our tests, it missed measured formation enthalpies by 0.08 eV per atom and volumes by 2% on average. Its competing phases and elements may have used any of our builds. Put on one zero, their energies agreed within 0.13 meV per atom in nine of ten, but about one magnetic run in fifty ended in another state."}, "notes": ["A learned potential took the relaxation's first steps, and DFT finished it. No distortion of lower symmetry was looked for, except any that an order of spins or orbitals brings, so the crystal may be unstable against one.", "The hull is built from a list of measured and predicted phases of these elements, in the same method. Most of those were relaxed by a learned potential and then loosely by DFT, which in a few left the potential's cell as it was.", "In our tests the cohesive energies of 22 transition metals missed by 0.4 eV per atom on average, and a compound carries its elements' errors in proportion.", "The states at the Fermi level are averaged over about 0.1 eV.", "A label such as Y1 counts that element's sites, in the structure's order.", "The formation energy is relative to hcp Y (ferromagnetic in r²SCAN, unlike the real metal; the moments lower that metal by about 40 meV per Y atom), ferromagnetic fcc Ni and fcc Pd (ferromagnetic in r²SCAN, unlike the real metal; the moments lower that metal by about 10 meV per Pd atom).", "Our list of phases has no other structure of this formula, so none was compared."], "caution": "Some of these results are doubtful; see the notes after them.", "structure": {"cell": {"a": 4.947, "c": 24.354}, "sites": [["Y", "3a", 0, 0, 0], ["Y", "3a", 0, 0, 0.1308], ["Y", "3a", 0, 0, 0.5189], ["Ni", "3a", 0, 0, 0.3201], ["Ni", "3a", 0, 0, 0.82], ["Ni", "9b", 0.1676, 0.8324, 0.4026], ["Ni", "9b", 0.1687, 0.8313, 0.9037], ["Pd", "3a", 0, 0, 0.6381]], "relaxed_in": "r²SCAN", "before_relaxation": {"source": "a calculated one from the Alexandria database", "space_group": "R3m", "cell": {"a": 5.002, "c": 24.545}, "sites": [["Y", "3a", 0, 0, 0], ["Y", "3a", 0, 0, 0.1307], ["Y", "3a", 0, 0, 0.5188], ["Ni", "3a", 0, 0, 0.3204], ["Ni", "3a", 0, 0, 0.8201], ["Ni", "9b", 0.1671, 0.8329, 0.4029], ["Ni", "9b", 0.1686, 0.8314, 0.9035], ["Pd", "3a", 0, 0, 0.6382]]}}, "values": {"formation_energy_eV_per_atom": -0.365, "energy_above_hull_meV_per_atom": 55, "cohesive_energy_eV_per_atom": 4.84, "band_gap_eV": 0.0, "states_at_fermi_level_per_eV_per_atom": 0.83, "unenhanced_sommerfeld_coefficient_mJ_per_K2_per_mol_of_atoms": 1.95, "density_g_per_cm3": 8.13, "volume_Å3_per_atom": 14.34, "magnetic_order": "ferromagnetic", "kind_of_order_is_decided_in_this_method": true, "net_moment_μB_per_formula_unit": 1.71, "dimensions_of_bonding": 3, "is_polar": true, "nearest_neighbours_Å": {"Ni–Ni": 2.44, "Y–Ni": 2.76, "Ni–Pd": 2.77}, "neighbours": {"Y1": "12 Ni (3 at 2.76, 3 at 2.87 and 6 at 2.99 Å), 3 Pd at 2.94 Å and 1 Y at 3.18 Å", "Y2": "12 Ni (6 at 2.89, 3 at 2.91 and 3 at 2.95 Å) and 4 Y (3 at 3.15 and 1 at 3.18 Å)", "Y3": "12 Ni (6 at 2.77, 3 at 2.96 and 3 at 3.18 Å), 1 Pd at 2.90 Å and 3 Y at 3.15 Å", "Ni1": "6 Ni at 2.47 Å, 3 Y at 2.87 Å and 3 Pd at 2.88 Å [icosahedron]", "Ni2": "6 Ni (3 at 2.49 and 3 at 2.50 Å) and 6 Y (3 at 2.91 and 3 at 2.96 Å) [icosahedron]", "Ni3": "6 Ni (2 at 2.46, 1 at 2.47 and 3 at 2.49 Å), 1 Pd at 2.77 Å and 5 Y (2 at 2.89, 2 at 2.99 and 1 at 3.18 Å) [icosahedron]", "Ni4": "6 Ni (2 at 2.44, 1 at 2.47 and 3 at 2.50 Å), 4 Y (1 at 2.76, 2 at 2.77 and 1 at 2.95 Å) and 2 Pd at 2.97 Å [icosahedron]", "Pd": "12 Ni (3 at 2.77, 3 at 2.88 and 6 at 2.97 Å) and 4 Y (1 at 2.90 and 3 at 2.94 Å)"}, "lowest_mixture_of_other_formulas": [{"formula": "Y2Ni7", "space_group": "R-3m", "share_of_atoms": 0.688, "formation_energy_eV_per_atom": -0.335, "structure_is_from": "the Materials Project"}, {"formula": "Y5Ni19", "space_group": "R-3m", "share_of_atoms": 0.167, "formation_energy_eV_per_atom": -0.325, "structure_is_by_analogy": true}, {"formula": "Y3Pd4", "space_group": "R-3", "share_of_atoms": 0.146, "formation_energy_eV_per_atom": -0.933, "structure_is_from": "the Materials Project"}], "energy_above_that_mixture_meV_per_atom": 55}, "notes_on_the_results": {"notes": ["DFT often gives a metal weak moments that the real one lacks, so this one's may not be real."]}, "run_times": {"relaxation_and_ground_state": ["The learned potential PET-OMat, first guess at the structure, which DFT may not use (12 atoms): 7 s on 4 vCPUs (Intel Xeon).", "r²SCAN single point, 9 runs (12 atoms): from 17 s (64 k-points, spin-polarised) to 65 s (256 k-points, spin-polarised, light settings) on 4 vCPUs (Intel Xeon), summing to 6.8 min.", "r²SCAN single point, 2 runs (12 atoms, spin-polarised): 18 s (500 k-points) and 35 s (256 k-points, light settings) on 16 vCPUs.", "r²SCAN relaxation (12 atoms, 256 k-points, spin-polarised, 4 steps): 21 s on 16 vCPUs (AMD EPYC).", "r²SCAN single point with band energies (12 atoms, 500 k-points, bands at 150 k-points, spin-polarised): 51 s on 16 vCPUs (Intel Xeon).", "Together these used 61 vCPU-minutes."]}}